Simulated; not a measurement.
{"formula": "Sc4O4Se3", "space_group": "Amm2", "property": "Seebeck coefficient against doping and temperature", "of": {"carriers": "holes"}, "method": {"name": "Boltzmann equation at a constant relaxation time, on r²SCAN's bands with spin–orbit coupling", "program": "The DFT code and BoltzTraP2 26.3.1", "known_error": "In our tests on 18 doped crystals with gaps under 1 eV in r²SCAN, it missed 76 measured coefficients by 24 μV/K in the median, and nine in ten by under 100. Our checks add no k-points between the lines that a note describes, so a value can occasionally be off by several times what they show, above all where many bands cross near an edge, as in a supercell."}, "notes": ["Each mass is that of one parabolic band with as many holes and the same conductivity or Seebeck coefficient. Those are of the holes alone, and count the undoped crystal's own among them.", "While one sign of carrier conducts, the coefficient depends on how the relaxation time changes with energy, and not on its length. The second set of values has scattering in proportion to the density of states, which in doped crystals missed measurements by more, nearly always falling short, and sometimes had the wrong sign.", "The highest power factor is sought among the dopings of 10¹⁷ to 10²¹ per cm³ that give the coefficient the carriers' own sign, and leave the Fermi level within 0.5 eV of the gap.", "Doping only moves the Fermi level in the static crystal's bands, which is crude at 10²¹ per cm³. Phonon drag and polarons are left out, and whether the crystal can be so doped or so heated isn't calculated."], "caution": "Some of these results are doubtful; see the notes after them.", "values": {"net_doping_per_cm3": [1e+18, 1e+19, 1e+20, 1e+21], "seebeck_coefficient_microvolt_per_K": {"300 K": [497, 311, 179, 40], "600 K": [638, 441, 250, 78], "900 K": [392, 484, 292, 109]}, "seebeck_coefficient_with_scattering_by_density_of_states_microvolt_per_K": {"300 K": [398, 209, 86, 27], "600 K": [530, 337, 173, 55], "900 K": [289, 407, 229, 81]}, "seebeck_coefficient_by_axis_microvolt_per_K": {"a": {"300 K": [589, 402, 227, 41], "600 K": [679, 480, 274, 79], "900 K": [331, 501, 306, 111]}, "b": {"300 K": [450, 258, 112, 42], "600 K": [573, 377, 200, 75], "900 K": [597, 447, 259, 103]}, "c": {"300 K": [436, 244, 92, 8], "600 K": [539, 343, 163, 27], "900 K": [null, 398, 208, null]}}, "conductivity_over_relaxation_time_1e18_per_ohm_m_s": {"300 K": [0.06, 0.61, 7.7, 94], "600 K": [0.079, 0.8, 8.6, 91], "900 K": [0.13, 0.87, 8.9, 89]}, "conductivity_over_relaxation_time_by_axis_1e18_per_ohm_m_s": {"a": {"300 K": [0.064, 0.69, 14, 220], "600 K": [0.15, 1.5, 18, 220], "900 K": [0.29, 1.9, 20, 210]}, "b": {"300 K": [0.1, 0.99, 8.3, 54], "600 K": [0.079, 0.78, 7.0, 53], "900 K": [0.081, 0.66, 6.3, 52]}, "c": {"300 K": [0.016, 0.16, 1.2, 3.7], "600 K": [0.011, 0.1, 0.86, 3.5], "900 K": [0.0091, 0.074, 0.65, 3.2]}}, "undoped_seebeck_coefficient_microvolt_per_K": {"600 K": -254, "900 K": -120}, "undoped_seebeck_coefficient_with_scattering_by_density_of_states_microvolt_per_K": {"600 K": -214, "900 K": -200}, "undoped_seebeck_coefficient_by_axis_microvolt_per_K": {"a": {"600 K": -430, "900 K": -216}, "b": {"600 K": null, "900 K": 525}, "c": {"600 K": null, "900 K": null}}, "undoped_conductivity_over_relaxation_time_1e18_per_ohm_m_s": {"600 K": 0.0029, "900 K": 0.1}, "undoped_conductivity_over_relaxation_time_by_axis_1e18_per_ohm_m_s": {"a": {"600 K": 0.0074, "900 K": 0.27}, "b": {"600 K": 0.0012, "900 K": 0.036}, "c": {"600 K": null, "900 K": null}}, "undoped_carriers_of_each_sign_per_cm3": {"600 K": 1.3e+16, "900 K": 4.7e+17}, "fermi_level_below_the_valence_band_top_eV": {"300 K": [-0.07, 0.0, 0.09, 0.29], "600 K": [-0.21, -0.09, 0.05, 0.29], "900 K": [-0.36, -0.2, -0.01, 0.27]}, "conductivity_mass_in_electron_masses": {"300 K": [0.47, 0.46, 0.37, 0.3], "600 K": [0.35, 0.35, 0.33, 0.31], "900 K": [0.33, 0.32, 0.32, 0.32]}, "seebeck_mass_in_electron_masses": {"300 K": [1.0, 1.1, 1.7, 1.3], "600 K": [1.5, 1.5, 1.6, 1.3], "900 K": [1.5, 1.5, 1.5, 1.3]}, "highest_power_factor_over_relaxation_time_1e10_W_per_m_K2_s": {"300 K": 32, "600 K": 73, "900 K": 120}, "doping_at_that_power_factor_per_cm3": {"300 K": 2e+20, "600 K": 3e+20, "900 K": 5e+20}, "seebeck_coefficient_at_that_power_factor_microvolt_per_K": {"300 K": 125, "600 K": 151, "900 K": 156}, "gap_of_these_bands_eV": 0.89}, "structure": {"cell": {"a": 8.048, "b": 3.58, "c": 11.667}, "sites": [["Sc", "2a", 0, 0, 0.0093], ["Sc", "2b", 0.5, 0, 0], ["Sc", "4c", 0.2411, 0, 0.3462], ["O", "2a", 0, 0, 0.4236], ["O", "2b", 0.5, 0, 0.4063], ["O", "4c", 0.246, 0, 0.9388], ["Se", "2a", 0, 0, 0.6968], ["Se", "4c", 0.3492, 0, 0.6712]], "relaxed_in": "r²SCAN", "starting_structure": "a calculated one, made by putting other elements into a structure from the Materials Project or the Crystallography Open Database and relaxing it with the learned potential PET-OMat"}, "ground_state": {"method": "r²SCAN", "program": "dft", "energy_above_hull_meV_per_atom": 49, "magnetic_order": "none"}, "notes_on_the_results": {"notes": ["The undoped crystal's own electrons and holes change the coefficient by 10 μV/K or more up to 10¹⁸ per cm³ at 900 K, and the second set's often at heavier doping and lower temperature too. Those values hang on the gap, and on giving electrons and holes the same relaxation time. r²SCAN usually makes a gap too narrow. HSE06 gives these bands a gap of 1.39 eV.", "The bands have a gap of 0.89 eV, against a gap of 0.90 eV without spin–orbit coupling.", "Within 0.3 eV of their top, the valence bands have maxima at the zone-boundary point k = (0.5, 0, 0) (one valley) and at the zone-boundary point k = (0.5, 0.5, 0.5) (one valley, 0.11 eV lower). Here k is in the reciprocal axes of the conventional cell. Valleys with a barrier of under 15 meV between them count as one. Where two bands cross, the interpolation can make the crossing look like a valley.", "The sums count the calculated bands' states within 1.2 eV of the band edges, with BoltzTraP2's limit on the Fermi function's argument (fd._FD_XMAX) set to 60. For the second set, our script finds the mean squared velocity at each energy in bins of 0.005 meV, on up to eight randomly shifted k-meshes.", "BoltzTraP2 interpolated the bands from 4,539 k-points that symmetry leaves distinct, and misses further points near the edges by about 1 meV. The crystal's lattice planes lie up to 8.0 Å apart, so each k-point near a band edge was put on a line of 12 across the zone, at right angles to those planes. As a check, the sums were repeated with lines of half as many, and with a Fourier series that is smoother from one line to the next, each time with other random shifts. That changes the given tables of Seebeck coefficients and conductivities by 5% or less, with a coefficient's size taken as at least 86 μV/K and at most 500. Any that it changes by over 5%, or doesn't give, is null, as is an axis's coefficient wherever its conductivity is. So is any mass or power factor that rests on one, or itself changes by over 10%, or whose best doping isn't settled.", "The undoped values hang on the gap, and the coefficient above all on the assumption that electrons and holes have the same relaxation time. At 600 K they hold only for a perfect crystal, since a real one's defects can outnumber so few carriers. At 300 K so few carriers cross the gap that they aren't given.", "The values without an axis are for grains of all orientations side by side. It can conduct under 5% as well along c as it does at best, so the coefficient there is of little use, and a few carriers of the other sign can set it.", "The remaining notes are on the crystal's structure and ground state.", "At its size, the gap in r²SCAN is typically 20 to 40% too narrow, by our tests, and can be under half the real one."]}, "run_times": {"this_property": ["r²SCAN+SOC single point with band energies, 4 runs (11 atoms, 120 k-points): from 13 s (bands at 66 k-points) to 2.1 min (bands at 256 k-points) on 16 vCPUs, summing to 5.0 min.", "r²SCAN+SOC single point with band energies, 16 runs (11 atoms, 120 k-points, bands at 240 k-points): 89 s to 4.0 min each on 16 vCPUs (Intel Xeon), summing to 43 min.", "BoltzTraP2, band interpolation and Boltzmann transport, 2 runs (11 atoms, 12 bands): 2.5 min (2,977 irreducible k-points) and 5.5 min (4,539 irreducible k-points) on 16 vCPUs (AMD EPYC).", "BoltzTraP2, band interpolation and Boltzmann transport (11 atoms, 12 bands, 4,539 irreducible k-points): 1.9 min on 4 vCPUs (AMD EPYC).", "BoltzTraP2, band interpolation and search for valleys (11 atoms, 12 bands, 705 irreducible k-points): 20 s on 4 vCPUs (AMD EPYC).", "Together these used 15 vCPU-hours."]}}